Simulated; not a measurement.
{"formula": "Ca4MgAl2Si3O14", "space_group": "P1", "property": "Seebeck coefficient against doping and temperature", "of": {"carriers": "electrons"}, "method": {"name": "Boltzmann equation at a constant relaxation time, on HSE06's bands with spin–orbit coupling, as our own script fitted them to its levels and r²SCAN's", "program": "The DFT code and BoltzTraP2 26.3.1", "known_error": "In our only tests with gaps over 1 eV in r²SCAN, on three oxides and TiCoSb, whose gaps reach 2.2 eV, it fell short of all 14 measured coefficients, typically by a third."}, "notes": ["BoltzTraP2 interpolated the bands from 290 k-points that symmetry leaves distinct, and misses further points near the edges by about 1 meV.", "Each mass is that of one parabolic band with as many electrons and the same conductivity or Seebeck coefficient.", "The values without an axis are for grains of all orientations side by side. In so low a symmetry the axes are the conductivity's principal ones, which are found anew at each doping and temperature.", "While one sign of carrier conducts, the coefficient depends on how the relaxation time changes with energy, and not on its length. The second set of values has scattering in proportion to the density of states, which in doped crystals missed measurements by more, nearly always falling short, and sometimes had the wrong sign.", "The highest power factor is sought among the dopings of 10¹⁷ to 10²¹ per cm³ that give the coefficient the carriers' own sign, and leave the Fermi level within 0.5 eV of the gap.", "Doping only moves the Fermi level in the static crystal's bands, which is crude at 10²¹ per cm³. Phonon drag and polarons are left out, and whether the crystal can be so doped or so heated isn't calculated.", "The remaining notes are on the crystal's structure and ground state.", "The gap in r²SCAN is typically 20 to 30% too narrow, by our tests."], "caution": "Some of these results are doubtful; see the notes after them.", "values": {"net_doping_per_cm3": [1e+18, 1e+19, 1e+20, 1e+21], "seebeck_coefficient_microvolt_per_K": {"300 K": [-395, -206, -65, null], "600 K": [-486, -291, -119, null], "900 K": [-540, -343, -160, null]}, "seebeck_coefficient_with_scattering_by_density_of_states_microvolt_per_K": {"300 K": [-346, -163, -42, null], "600 K": [-437, -244, -82, null], "900 K": [-489, -294, -117, null]}, "seebeck_coefficient_by_axis_microvolt_per_K": {"best conducting": {"300 K": [-395, -205, -65, null], "600 K": [-486, -291, -119, null], "900 K": [-540, -343, -160, null]}, "second": {"300 K": [-396, -206, -65, null], "600 K": [-486, -291, -118, null], "900 K": [-540, -343, -161, null]}, "third": {"300 K": [-395, -206, -65, null], "600 K": [-486, -291, -119, null], "900 K": [-539, -343, -160, null]}}, "conductivity_over_relaxation_time_1e18_per_ohm_m_s": {"300 K": [0.059, 0.59, 5.7, null], "600 K": [0.058, 0.57, 5.6, null], "900 K": [0.056, 0.56, 5.4, null]}, "conductivity_over_relaxation_time_by_axis_1e18_per_ohm_m_s": {"best conducting": {"300 K": [0.062, 0.62, 5.9, null], "600 K": [0.06, 0.6, 5.8, null], "900 K": [0.058, 0.58, 5.7, null]}, "second": {"300 K": [0.062, 0.61, 5.9, null], "600 K": [0.06, 0.6, 5.8, null], "900 K": [0.058, 0.58, 5.7, null]}, "third": {"300 K": [0.054, 0.54, 5.2, null], "600 K": [0.053, 0.53, 5.1, null], "900 K": [0.051, 0.51, 5.0, null]}}, "fermi_level_above_the_conduction_band_bottom_eV": {"300 K": [-0.05, 0.02, 0.16, null], "600 K": [-0.16, -0.04, 0.15, null], "900 K": [-0.29, -0.11, 0.12, null]}, "conductivity_mass_in_electron_masses": {"300 K": [0.47, 0.48, 0.5, null], "600 K": [0.49, 0.49, 0.51, null], "900 K": [0.5, 0.5, 0.52, null]}, "seebeck_mass_in_electron_masses": {"300 K": [0.47, 0.47, 0.48, null], "600 K": [0.47, 0.47, 0.48, null], "900 K": [0.48, 0.48, 0.48, null]}, "highest_power_factor_over_relaxation_time_1e10_W_per_m_K2_s": {"300 K": 2.8, "600 K": 7.9, "900 K": 14}, "doping_at_that_power_factor_per_cm3": {"300 K": 3e+19, "600 K": 8e+19, "900 K": 1e+20}, "seebeck_coefficient_at_that_power_factor_microvolt_per_K": {"300 K": -129, "600 K": -136, "900 K": -134}, "gap_of_these_bands_eV": 6.03}, "structure": {"cell": {"a": 5.023, "b": 7.742, "c": 7.777, "alpha": 90.12, "beta": 89.68, "gamma": 89.62}, "sites": [["Ca", "1a", 0, 0, 0], ["Ca", "1a", 0.0238, 0.3421, 0.332], ["Ca", "1a", 0.0233, 0.849, 0.5247], ["Ca", "1a", 0.0347, 0.5292, 0.8442], ["Mg", "1a", 0.5222, 0.1776, 0.6641], ["Al", "1a", 0.5291, 0.6765, 0.1741], ["Al", "1a", 0.5688, 0.8137, 0.8133], ["Si", "1a", 0.4626, 0.0313, 0.3042], ["Si", "1a", 0.4741, 0.3224, 0.0303], ["Si", "1a", 0.585, 0.5349, 0.5222], ["O", "1a", 0.2275, 0.8096, 0.8139], ["O", "1a", 0.266, 0.5389, 0.5169], ["O", "1a", 0.3056, 0.0904, 0.477], ["O", "1a", 0.3316, 0.2924, 0.8483], ["O", "1a", 0.3312, 0.4989, 0.1093], ["O", "1a", 0.3242, 0.8483, 0.2467], ["O", "1a", 0.3469, 0.168, 0.1556], ["O", "1a", 0.7083, 0.6628, 0.6683], ["O", "1a", 0.7283, 0.6058, 0.3442], ["O", "1a", 0.7257, 0.7455, 0.0046], ["O", "1a", 0.7294, 0.3513, 0.5545], ["O", "1a", 0.7383, 0.9995, 0.7567], ["O", "1a", 0.7804, 0.0276, 0.3053], ["O", "1a", 0.792, 0.3239, 0.039]], "relaxed_in": "r²SCAN", "starting_structure": "a calculated one from the Materials Project"}, "ground_state": {"method": "r²SCAN", "program": "dft", "energy_above_hull_meV_per_atom": 35, "magnetic_order": "none"}, "notes_on_the_results": {"notes": ["The bands are r²SCAN's, corrected by a fit to HSE06's own levels at 40 k-points. Near the edges the fit misses a point that is left out of it by about 1 meV, on average.", "The bands have a gap of 6.03 eV, against a gap of 5.01 eV in r²SCAN with spin–orbit coupling.", "Within 0.3 eV of their bottom, the conduction bands have minima at Γ (one valley).", "A null Seebeck coefficient at one doping is where the Fermi level would lie over 0.5 eV beyond the gap, which wasn't calculated."]}, "run_times": {"this_property": ["r²SCAN+SOC single point with band energies, 6 runs (24 atoms, 36 k-points): from 31 s (bands at 10 k-points) to 80 s (bands at 74 k-points) on 16 vCPUs (AMD EPYC), summing to 6.5 min.", "Gaussian-process model of a hybrid's correction to the bands, 3 runs: 2 to 3 s each on 4 vCPUs (Intel Xeon), summing to 7 s.", "HSE06+SOC single point with band energies, 3 runs (24 atoms, 18 k-points, light settings): from 1.7 min (bands at 12 k-points) to 2.8 min (bands at 9 k-points) on 32 vCPUs, summing to 6.7 min.", "BoltzTraP2, band interpolation and Boltzmann transport (24 atoms, 28 bands, 290 irreducible k-points): 9 s on 4 vCPUs (Intel Xeon).", "BoltzTraP2, band interpolation and search for valleys (24 atoms, 28 bands, 290 irreducible k-points): 3 s on 4 vCPUs (Intel Xeon).", "Together these used 5.3 vCPU-hours."]}}